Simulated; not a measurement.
{"material": "amorphous Ba₀.₈La₀.₂O₁.₁ on 4H-SiC", "family": "amorphous insulators on GaN and silicon carbide", "design": {"channel": "4H-SiC", "host": "Ba", "guest": "La", "share": 0.2, "nitrogen": 0}, "what": "one periodic stack of amorphous Ba₀.₈La₀.₂O₁.₁ and 4H-SiC(0001), with two interfaces", "formula": "Ba32La8C120H24O56Si120", "method": "Quenched from the melt with the learned potential PET-MAD, and partly relaxed in r²SCAN with the channel's inner planes held. The barriers use this stack's line-up, HSE06 edges for the channel, and dielectric-dependent PBE0 edges for the vibrating glass. The channel is two mirrored halves, whose backs are capped with hydrogen and face each other across a gap.", "check_against_measurements": {"summary": "Barriers for holes were compared with 18 photoemission values from three groups, mostly of simple oxides on GaN. A change of insulator within one group's values was 0.63 eV off, against 1.03 eV for predicting no change, but among the metal oxides alone it was hardly better than predicting no change. Barriers for electrons failed the same check (1.6 eV off, no better than no change), and oxynitrides, the interface's own dipole and the other properties are unchecked.", "properties": {"barrier for holes": {"bar": "missed, with an error in a change of 0.63 eV, where 0.5 was allowed and predicting no change gives 1.03", "least_change_taken_as_resolved": "0.65 eV"}}, "failed": {"barrier for electrons": "an error in a change of 1.63 eV, against a bar of 0.50 and 1.60 for predicting no change"}}, "known_limit": "Against 12 measured cases on GaN and SiC, ten of this method's conduction edges were within about 0.8 eV, as often high as low. MgO's was about 3 eV too low, and that of an oxide of Al and Ti 1.5 eV too high. So a change in the barrier for electrons between insulators was no better than predicting none.", "caveats": ["By our own rule, a cell is partly crystallised if its cations' strongest Bragg peak is over half a perfect crystal's. Glassy ones have 0.15 to 0.4 of it, and some lie between.", "The hybrid's gaps of these glasses can miss those of real films by about 2 eV either way. Silica's is 9.9 eV against a measured 8.9 (Afanas'ev and Stesmans, 2000), and MgO's barriers on GaN are 2.3 eV for holes and 0.1 for electrons, against a measured 1.2 and 2.8 (Supardan and colleagues, 2019)."], "quench_ps": 13.8, "partly_crystallised": false, "strongest_bragg_peak_of_the_cations": 0.423, "barriers_ev": {"electrons": -0.146, "holes": 1.214}, "r2scan_gap_at_one_k_point_ev": 1.173, "largest_force_left_ev_angstrom": 0.052, "structure_from_learned_potential": {"lattice_angstrom": [[9.228, 5.328, 0.0], [-9.228, 5.328, 0.0], [0.0, 0.0, 53.881]], "sites_fractional": [["Si", 0.9986, 0.5004, 0.5105], ["Si", 0.172, 0.8468, 0.51], ["Si", 0.9968, 0.9989, 0.5], ["Si", 0.1634, 0.3357, 0.5033], ["Si", 0.3301, 0.6678, 0.511], ["Si", 0.329, 0.1756, 0.5097], ["Si", 0.5007, 0.5024, 0.5095], ["Si", 0.667, 0.8305, 0.5096], ["Si", 0.5016, 0.0027, 0.5102], ["Si", 0.6659, 0.3338, 0.5112], ["Si", 0.8355, 0.6692, 0.5104], ["Si", 0.8369, 0.1651, 0.5097], ["C", 0.1658, 0.6716, 0.4986], ["C", 0.3367, 0.0094, 0.4976], ["C", 0.1629, 0.168, 0.4954], ["C", 0.3329, 0.5025, 0.497], ["C", 0.4989, 0.8324, 0.4982], ["C", 0.4998, 0.3353, 0.4978], ["C", 0.6681, 0.6665, 0.4973], ["C", 0.8303, 0.9988, 0.4959], ["C", 0.6702, 0.1685, 0.4982], ["C", 0.8328, 0.501, 0.4982], ["C", 0.001, 0.8342, 0.4964], ["C", 0.997, 0.3347, 0.4964], ["Si", 0.1669, 0.6681, 0.463], ["Si", 0.3348, 0.0019, 0.4626], ["Si", 0.1672, 0.1673, 0.4603], ["Si", 0.3337, 0.5013, 0.4617], ["Si", 0.4991, 0.8327, 0.4628], ["Si", 0.501, 0.3335, 0.4626], ["Si", 0.6666, 0.6658, 0.4624], ["Si", 0.8312, 0.9995, 0.4609], ["Si", 0.6671, 0.1674, 0.4628], ["Si", 0.8326, 0.4999, 0.4629], ["Si", 0.9999, 0.8319, 0.4612], ["Si", 0.9988, 0.3341, 0.4614], ["C", 0.1667, 0.5, 0.4503], ["C", 0.3333, 0.8333, 0.4503], ["C", 0.1667, 1.0, 0.4503], ["C", 0.3333, 0.3333, 0.4503], ["C", 0.5, 0.6667, 0.4503], ["C", 0.5, 0.1667, 0.4503], ["C", 0.6667, 0.5, 0.4503], ["C", 0.8333, 0.8333, 0.4503], ["C", 0.6667, 1.0, 0.4503], ["C", 0.8333, 0.3333, 0.4503], ["C", 0.0, 0.6667, 0.4503], ["C", 0.0, 0.1667, 0.4503], ["Si", 0.1667, 0.5, 0.4151], ["Si", 0.3333, 0.8333, 0.4151], ["Si", 0.1667, 1.0, 0.4151], ["Si", 0.3333, 0.3333, 0.4151], ["Si", 0.5, 0.6667, 0.4151], ["Si", 0.5, 0.1667, 0.4151], ["Si", 0.6667, 0.5, 0.4151], ["Si", 0.8333, 0.8333, 0.4151], ["Si", 0.6667, 1.0, 0.4151], ["Si", 0.8333, 0.3333, 0.4151], ["Si", 0.0, 0.6667, 0.4151], ["Si", 0.0, 0.1667, 0.4151], ["C", 0.1667, 0.6667, 0.4034], ["C", 0.3333, 0.0, 0.4034], ["C", 0.1667, 0.1667, 0.4034], ["C", 0.3333, 0.5, 0.4034], ["C", 0.5, 0.8333, 0.4034], ["C", 0.5, 0.3333, 0.4034], ["C", 0.6667, 0.6667, 0.4034], ["C", 0.8333, 0.0, 0.4034], ["C", 0.6667, 0.1667, 0.4034], ["C", 0.8333, 0.5, 0.4034], ["C", 0.0, 0.8333, 0.4034], ["C", 0.0, 0.3333, 0.4034], ["Si", 0.1667, 0.6667, 0.3684], ["Si", 0.3333, 0.0, 0.3684], ["Si", 0.1667, 0.1667, 0.3684], ["Si", 0.3333, 0.5, 0.3684], ["Si", 0.5, 0.8333, 0.3684], ["Si", 0.5, 0.3333, 0.3684], ["Si", 0.6667, 0.6667, 0.3684], ["Si", 0.8333, 0.0, 0.3684], ["Si", 0.6667, 0.1667, 0.3684], ["Si", 0.8333, 0.5, 0.3684], ["Si", 0.0, 0.8333, 0.3684], ["Si", 0.0, 0.3333, 0.3684], ["C", 1.0, 0.5, 0.3568], ["C", 0.1667, 0.8333, 0.3568], ["C", 0.0, 0.0, 0.3568], ["C", 0.1667, 0.3333, 0.3568], ["C", 0.3333, 0.6667, 0.3568], ["C", 0.3333, 0.1667, 0.3568], ["C", 0.5, 0.5, 0.3568], ["C", 0.6667, 0.8333, 0.3568], ["C", 0.5, 1.0, 0.3568], ["C", 0.6667, 0.3333, 0.3568], ["C", 0.8333, 0.6667, 0.3568], ["C", 0.8333, 0.1667, 0.3568], ["Si", 1.0, 0.5, 0.3217], ["Si", 0.1667, 0.8333, 0.3217], ["Si", 0.0, 0.0, 0.3217], ["Si", 0.1667, 0.3333, 0.3217], ["Si", 0.3333, 0.6667, 0.3217], ["Si", 0.3333, 0.1667, 0.3217], ["Si", 0.5, 0.5, 0.3217], ["Si", 0.6667, 0.8333, 0.3217], ["Si", 0.5, 1.0, 0.3217], ["Si", 0.6667, 0.3333, 0.3217], ["Si", 0.8333, 0.6667, 0.3217], ["Si", 0.8333, 0.1667, 0.3217], ["C", 0.1667, 0.6667, 0.31], ["C", 0.3333, 0.0, 0.31], ["C", 0.1667, 0.1667, 0.31], ["C", 0.3333, 0.5, 0.31], ["C", 0.5, 0.8333, 0.31], ["C", 0.5, 0.3333, 0.31], ["C", 0.6667, 0.6667, 0.31], ["C", 0.8333, 0.0, 0.31], ["C", 0.6667, 0.1667, 0.31], ["C", 0.8333, 0.5, 0.31], ["C", 0.0, 0.8333, 0.31], ["C", 0.0, 0.3333, 0.31], ["H", 0.1667, 0.6667, 0.2901], ["H", 0.3333, 0.0, 0.2901], ["H", 0.1667, 0.1667, 0.2901], ["H", 0.3333, 0.5, 0.2901], ["H", 0.5, 0.8333, 0.2901], ["H", 0.5, 0.3333, 0.2901], ["H", 0.6667, 0.6667, 0.2901], ["H", 0.8333, 0.0, 0.2901], ["H", 0.6667, 0.1667, 0.2901], ["H", 0.8333, 0.5, 0.2901], ["H", 0.0, 0.8333, 0.2901], ["H", 0.0, 0.3333, 0.2901], ["Si", 0.0022, 0.4996, 0.9998], ["Si", 0.1695, 0.838, 0.9982], ["Si", 0.996, 0.9977, 0.9989], ["Si", 0.1632, 0.3256, 0.9984], ["Si", 0.3326, 0.6696, 0.9984], ["Si", 0.3366, 0.169, 0.9987], ["Si", 0.5034, 0.5035, 0.9965], ["Si", 0.6622, 0.8389, 0.9984], ["Si", 0.5036, 0.0064, 0.9991], ["Si", 0.6775, 0.3382, 0.9997], ["Si", 0.836, 0.6667, 0.9983], ["Si", 0.8334, 0.1664, 0.0113], ["C", 0.1668, 0.6689, 0.0109], ["C", 0.3354, 0.0026, 0.0109], ["C", 0.1659, 0.1636, 0.0109], ["C", 0.3321, 0.4983, 0.0094], ["C", 0.4982, 0.8362, 0.0112], ["C", 0.5055, 0.3372, 0.0101], ["C", 0.6679, 0.6709, 0.0096], ["C", 0.8321, 0.9981, 0.0124], ["C", 0.6675, 0.169, 0.0131], ["C", 0.8382, 0.5035, 0.0119], ["C", 0.0009, 0.8344, 0.0107], ["C", 0.0025, 0.3337, 0.0125], ["Si", 0.1668, 0.668, 0.0461], ["Si", 0.333, 0.9997, 0.0461], ["Si", 0.1673, 0.166, 0.0461], ["Si", 0.3338, 0.4996, 0.0455], ["Si", 0.4988, 0.833, 0.0462], ["Si", 0.501, 0.3349, 0.0457], ["Si", 0.6661, 0.6667, 0.0455], ["Si", 0.833, 0.9976, 0.0478], ["Si", 0.6649, 0.1669, 0.0481], ["Si", 0.8342, 0.5017, 0.0466], ["Si", 0.0007, 0.8334, 0.046], ["Si", 0.0024, 0.3353, 0.0478], ["C", 0.1667, 0.5, 0.0583], ["C", 0.3333, 0.8333, 0.0583], ["C", 0.1667, 1.0, 0.0583], ["C", 0.3333, 0.3333, 0.0583], ["C", 0.5, 0.6667, 0.0583], ["C", 0.5, 0.1667, 0.0583], ["C", 0.6667, 0.5, 0.0583], ["C", 0.8333, 0.8333, 0.0583], ["C", 0.6667, 1.0, 0.0583], ["C", 0.8333, 0.3333, 0.0583], ["C", 0.0, 0.6667, 0.0583], ["C", 0.0, 0.1667, 0.0583], ["Si", 0.1667, 0.5, 0.0935], ["Si", 0.3333, 0.8333, 0.0935], ["Si", 0.1667, 1.0, 0.0935], ["Si", 0.3333, 0.3333, 0.0935], ["Si", 0.5, 0.6667, 0.0935], ["Si", 0.5, 0.1667, 0.0935], ["Si", 0.6667, 0.5, 0.0935], ["Si", 0.8333, 0.8333, 0.0935], ["Si", 0.6667, 1.0, 0.0935], ["Si", 0.8333, 0.3333, 0.0935], ["Si", 0.0, 0.6667, 0.0935], ["Si", 0.0, 0.1667, 0.0935], ["C", 0.1667, 0.6667, 0.1052], ["C", 0.3333, 0.0, 0.1052], ["C", 0.1667, 0.1667, 0.1052], ["C", 0.3333, 0.5, 0.1052], ["C", 0.5, 0.8333, 0.1052], ["C", 0.5, 0.3333, 0.1052], ["C", 0.6667, 0.6667, 0.1052], ["C", 0.8333, 0.0, 0.1052], ["C", 0.6667, 0.1667, 0.1052], ["C", 0.8333, 0.5, 0.1052], ["C", 0.0, 0.8333, 0.1052], ["C", 0.0, 0.3333, 0.1052], ["Si", 0.1667, 0.6667, 0.1402], ["Si", 0.3333, 0.0, 0.1402], ["Si", 0.1667, 0.1667, 0.1402], ["Si", 0.3333, 0.5, 0.1402], ["Si", 0.5, 0.8333, 0.1402], ["Si", 0.5, 0.3333, 0.1402], ["Si", 0.6667, 0.6667, 0.1402], ["Si", 0.8333, 0.0, 0.1402], ["Si", 0.6667, 0.1667, 0.1402], ["Si", 0.8333, 0.5, 0.1402], ["Si", 0.0, 0.8333, 0.1402], ["Si", 0.0, 0.3333, 0.1402], ["C", 1.0, 0.5, 0.1518], ["C", 0.1667, 0.8333, 0.1518], ["C", 0.0, 0.0, 0.1518], ["C", 0.1667, 0.3333, 0.1518], ["C", 0.3333, 0.6667, 0.1518], ["C", 0.3333, 0.1667, 0.1518], ["C", 0.5, 0.5, 0.1518], ["C", 0.6667, 0.8333, 0.1518], ["C", 0.5, 1.0, 0.1518], ["C", 0.6667, 0.3333, 0.1518], ["C", 0.8333, 0.6667, 0.1518], ["C", 0.8333, 0.1667, 0.1518], ["Si", 1.0, 0.5, 0.1869], ["Si", 0.1667, 0.8333, 0.1869], ["Si", 0.0, 0.0, 0.1869], ["Si", 0.1667, 0.3333, 0.1869], ["Si", 0.3333, 0.6667, 0.1869], ["Si", 0.3333, 0.1667, 0.1869], ["Si", 0.5, 0.5, 0.1869], ["Si", 0.6667, 0.8333, 0.1869], ["Si", 0.5, 1.0, 0.1869], ["Si", 0.6667, 0.3333, 0.1869], ["Si", 0.8333, 0.6667, 0.1869], ["Si", 0.8333, 0.1667, 0.1869], ["C", 0.1667, 0.6667, 0.1986], ["C", 0.3333, 0.0, 0.1986], ["C", 0.1667, 0.1667, 0.1986], ["C", 0.3333, 0.5, 0.1986], ["C", 0.5, 0.8333, 0.1986], ["C", 0.5, 0.3333, 0.1986], ["C", 0.6667, 0.6667, 0.1986], ["C", 0.8333, 0.0, 0.1986], ["C", 0.6667, 0.1667, 0.1986], ["C", 0.8333, 0.5, 0.1986], ["C", 0.0, 0.8333, 0.1986], ["C", 0.0, 0.3333, 0.1986], ["H", 0.1667, 0.6667, 0.2185], ["H", 0.3333, 0.0, 0.2185], ["H", 0.1667, 0.1667, 0.2185], ["H", 0.3333, 0.5, 0.2185], ["H", 0.5, 0.8333, 0.2185], ["H", 0.5, 0.3333, 0.2185], ["H", 0.6667, 0.6667, 0.2185], ["H", 0.8333, 0.0, 0.2185], ["H", 0.6667, 0.1667, 0.2185], ["H", 0.8333, 0.5, 0.2185], ["H", 0.0, 0.8333, 0.2185], ["H", 0.0, 0.3333, 0.2185], ["Ba", 0.534, 0.1074, 0.6914], ["O", 0.9977, 0.4788, 0.54], ["O", 0.4074, 0.1599, 0.6499], ["O", 0.6441, 0.6042, 0.6626], ["O", 0.4881, 0.5057, 0.5391], ["Ba", 0.6591, 0.8269, 0.6917], ["Ba", 0.4603, 0.6105, 0.6319], ["O", 0.7577, 0.1688, 0.6645], ["O", 0.8641, 0.1558, 0.5388], ["O", 0.5748, 0.9465, 0.8452], ["Ba", 0.8474, 0.195, 0.9545], ["Ba", 0.0846, 0.5005, 0.6238], ["O", 0.2783, 0.0029, 0.8451], ["O", 0.1484, 0.8206, 0.6559], ["O", 0.4969, 0.1431, 0.8989], ["O", 0.8574, 0.6899, 0.54], ["O", 0.1133, 0.2276, 0.7142], ["Ba", 0.9368, 0.9559, 0.5636], ["O", 0.6921, 0.8401, 0.5389], ["O", 0.4125, 0.6368, 0.7161], ["O", 0.6099, 0.8884, 0.9025], ["O", 0.3195, 0.6506, 0.5411], ["Ba", 0.1443, 0.0546, 0.9381], ["La", 0.2545, 0.4102, 0.5615], ["Ba", 0.4262, 0.8774, 0.9361], ["O", 0.6629, 0.3315, 0.5413], ["Ba", 0.6877, 0.3435, 0.6389], ["O", 0.9715, 0.0243, 0.6508], ["O", 0.8902, 0.8478, 0.7113], ["La", 0.8231, 0.2876, 0.5711], ["Ba", 0.7394, 0.2665, 0.7502], ["O", 0.7515, 0.8106, 0.5969], ["Ba", 0.7401, 0.0091, 0.63], ["O", 0.7087, 0.3337, 0.9705], ["Ba", 0.1394, 0.7995, 0.8762], ["O", 0.9666, 0.9896, 0.9691], ["O", 0.6305, 0.1211, 0.5977], ["O", 0.6106, 0.3525, 0.7115], ["La", 0.687, 0.1105, 0.883], ["La", 0.027, 0.6489, 0.9417], ["Ba", 0.8435, 0.5714, 0.6995], ["O", 0.3029, 0.7252, 0.6032], ["O", 0.3304, 0.678, 0.9684], ["Ba", 0.5287, 0.8417, 0.572], ["O", 0.0049, 0.4776, 0.9702], ["Ba", 0.8024, 0.1226, 0.8136], ["O", 0.9391, 0.4791, 0.6627], ["Ba", 0.9144, 0.7781, 0.6341], ["O", 0.6996, 0.038, 0.7278], ["O", 0.1725, 0.8788, 0.5391], ["O", 0.3914, 0.4215, 0.5928], ["O", 0.9837, 0.437, 0.7173], ["Ba", 0.5441, 0.3085, 0.9402], ["Ba", 0.2028, 0.198, 0.6272], ["Ba", 0.0804, 0.5301, 0.8111], ["O", 0.1841, 0.6364, 0.9106], ["La", 0.9808, 0.2977, 0.6823], ["O", 0.0006, 0.8087, 0.9158], ["O", 0.3378, 0.1728, 0.9686], ["Ba", 0.3981, 0.1104, 0.5699], ["Ba", 0.6674, 0.5501, 0.5733], ["O", 0.2944, 0.1994, 0.5381], ["O", 0.1712, 0.8443, 0.9675], ["O", 0.8886, 0.2717, 0.8527], ["O", 0.9618, 0.3134, 0.7793], ["Ba", 0.2891, 0.4825, 0.9394], ["O", 0.5012, 0.0018, 0.5399], ["Ba", 0.4579, 0.7091, 0.8695], ["Ba", 0.7468, 0.7685, 0.9378], ["O", 0.2121, 0.4161, 0.6572], ["Ba", 0.9203, 0.0314, 0.7415], ["O", 0.3069, 0.9042, 0.7131], ["La", 0.3372, 0.9276, 0.6301], ["O", 0.2812, 0.7357, 0.7904], ["O", 0.5769, 0.0743, 0.7882], ["Ba", 0.1661, 0.4398, 0.7442], ["Ba", 0.4324, 0.857, 0.7483], ["O", 0.1976, 0.6206, 0.8534], ["O", 0.508, 0.5071, 0.9658], ["Ba", 0.4216, 0.4203, 0.6949], ["Ba", 0.3812, 0.2293, 0.8683], ["O", 0.5292, 0.0406, 0.9699], ["O", 0.174, 0.9587, 0.6006], ["La", 0.4012, 0.9341, 0.8167], ["O", 0.6652, 0.8688, 0.9689], ["O", 0.4752, 0.838, 0.6543], ["O", 0.8436, 0.6587, 0.9682], ["Ba", 0.1327, 0.9957, 0.6904], ["Ba", 0.2362, 0.6862, 0.6858], ["O", 0.2614, 0.3653, 0.8902], ["O", 0.8789, 0.2687, 0.9102], ["O", 0.8554, 0.4821, 0.5976], ["O", 0.0469, 0.3039, 0.5874], ["La", 0.0736, 0.41, 0.8823], ["Ba", 0.0997, 0.695, 0.571], ["O", 0.1329, 0.3002, 0.9686]]}, "structure_after_r2scan": {"lattice_angstrom": [[9.228, 5.328, 0.0], [-9.228, 5.328, 0.0], [0.0, 0.0, 53.881]], "sites_fractional": [["Si", 0.9974, 0.4985, 0.5105], ["Si", 0.1704, 0.8437, 0.5105], ["Si", 0.996, 0.9976, 0.4999], ["Si", 0.1636, 0.3346, 0.5006], ["Si", 0.3292, 0.6656, 0.5113], ["Si", 0.3291, 0.1731, 0.5099], ["Si", 0.5024, 0.5009, 0.5099], ["Si", 0.6678, 0.8292, 0.5093], ["Si", 0.5015, 0.9998, 0.5106], ["Si", 0.6658, 0.3306, 0.5114], ["Si", 0.8338, 0.6655, 0.5102], ["Si", 0.8371, 0.1627, 0.5095], ["C", 0.165, 0.6696, 0.4989], ["C", 0.3359, 0.0068, 0.4981], ["C", 0.1634, 0.1664, 0.4953], ["C", 0.3334, 0.5007, 0.4974], ["C", 0.4985, 0.8303, 0.4984], ["C", 0.4997, 0.3334, 0.4981], ["C", 0.6674, 0.6646, 0.4972], ["C", 0.83, 0.9974, 0.4956], ["C", 0.6697, 0.1659, 0.4984], ["C", 0.8319, 0.4983, 0.4981], ["C", 0.0003, 0.8328, 0.4968], ["C", 0.9973, 0.3336, 0.4964], ["Si", 0.1668, 0.6682, 0.4632], ["Si", 0.3351, 0.0016, 0.4629], ["Si", 0.1671, 0.1665, 0.4599], ["Si", 0.3341, 0.5014, 0.4616], ["Si", 0.4989, 0.8324, 0.463], ["Si", 0.5014, 0.3331, 0.4628], ["Si", 0.6666, 0.6652, 0.4625], ["Si", 0.8311, 0.9989, 0.4608], ["Si", 0.6669, 0.1667, 0.463], ["Si", 0.8323, 0.4994, 0.463], ["Si", 0.9995, 0.8317, 0.4613], ["Si", 0.9985, 0.334, 0.4612], ["C", 0.1667, 0.5, 0.4503], ["C", 0.3333, 0.8333, 0.4503], ["C", 0.1667, 1.0, 0.4503], ["C", 0.3333, 0.3333, 0.4503], ["C", 0.5, 0.6667, 0.4503], ["C", 0.5, 0.1667, 0.4503], ["C", 0.6667, 0.5, 0.4503], ["C", 0.8333, 0.8333, 0.4503], ["C", 0.6667, 1.0, 0.4503], ["C", 0.8333, 0.3333, 0.4503], ["C", 0.0, 0.6667, 0.4503], ["C", 0.0, 0.1667, 0.4503], ["Si", 0.1667, 0.5, 0.4151], ["Si", 0.3333, 0.8333, 0.4151], ["Si", 0.1667, 1.0, 0.4151], ["Si", 0.3333, 0.3333, 0.4151], ["Si", 0.5, 0.6667, 0.4151], ["Si", 0.5, 0.1667, 0.4151], ["Si", 0.6667, 0.5, 0.4151], ["Si", 0.8333, 0.8333, 0.4151], ["Si", 0.6667, 1.0, 0.4151], ["Si", 0.8333, 0.3333, 0.4151], ["Si", 0.0, 0.6667, 0.4151], ["Si", 0.0, 0.1667, 0.4151], ["C", 0.1667, 0.6667, 0.4034], ["C", 0.3333, 0.0, 0.4034], ["C", 0.1667, 0.1667, 0.4034], ["C", 0.3333, 0.5, 0.4034], ["C", 0.5, 0.8333, 0.4034], ["C", 0.5, 0.3333, 0.4034], ["C", 0.6667, 0.6667, 0.4034], ["C", 0.8333, 0.0, 0.4034], ["C", 0.6667, 0.1667, 0.4034], ["C", 0.8333, 0.5, 0.4034], ["C", 0.0, 0.8333, 0.4034], ["C", 0.0, 0.3333, 0.4034], ["Si", 0.1667, 0.6667, 0.3684], ["Si", 0.3333, 0.0, 0.3684], ["Si", 0.1667, 0.1667, 0.3684], ["Si", 0.3333, 0.5, 0.3684], ["Si", 0.5, 0.8333, 0.3684], ["Si", 0.5, 0.3333, 0.3684], ["Si", 0.6667, 0.6667, 0.3684], ["Si", 0.8333, 0.0, 0.3684], ["Si", 0.6667, 0.1667, 0.3684], ["Si", 0.8333, 0.5, 0.3684], ["Si", 0.0, 0.8333, 0.3684], ["Si", 0.0, 0.3333, 0.3684], ["C", 1.0, 0.5, 0.3568], ["C", 0.1667, 0.8333, 0.3568], ["C", 0.0, 0.0, 0.3568], ["C", 0.1667, 0.3333, 0.3568], ["C", 0.3333, 0.6667, 0.3568], ["C", 0.3333, 0.1667, 0.3568], ["C", 0.5, 0.5, 0.3568], ["C", 0.6667, 0.8333, 0.3568], ["C", 0.5, 1.0, 0.3568], ["C", 0.6667, 0.3333, 0.3568], ["C", 0.8333, 0.6667, 0.3568], ["C", 0.8333, 0.1667, 0.3568], ["Si", 1.0, 0.5, 0.3217], ["Si", 0.1667, 0.8333, 0.3217], ["Si", 0.0, 0.0, 0.3217], ["Si", 0.1667, 0.3333, 0.3217], ["Si", 0.3333, 0.6667, 0.3217], ["Si", 0.3333, 0.1667, 0.3217], ["Si", 0.5, 0.5, 0.3217], ["Si", 0.6667, 0.8333, 0.3217], ["Si", 0.5, 1.0, 0.3217], ["Si", 0.6667, 0.3333, 0.3217], ["Si", 0.8333, 0.6667, 0.3217], ["Si", 0.8333, 0.1667, 0.3217], ["C", 0.1667, 0.6667, 0.31], ["C", 0.3333, 0.0, 0.31], ["C", 0.1667, 0.1667, 0.31], ["C", 0.3333, 0.5, 0.31], ["C", 0.5, 0.8333, 0.31], ["C", 0.5, 0.3333, 0.31], ["C", 0.6667, 0.6667, 0.31], ["C", 0.8333, 0.0, 0.31], ["C", 0.6667, 0.1667, 0.31], ["C", 0.8333, 0.5, 0.31], ["C", 0.0, 0.8333, 0.31], ["C", 0.0, 0.3333, 0.31], ["H", 0.1667, 0.6667, 0.2901], ["H", 0.3333, 0.0, 0.2901], ["H", 0.1667, 0.1667, 0.2901], ["H", 0.3333, 0.5, 0.2901], ["H", 0.5, 0.8333, 0.2901], ["H", 0.5, 0.3333, 0.2901], ["H", 0.6667, 0.6667, 0.2901], ["H", 0.8333, 0.0, 0.2901], ["H", 0.6667, 0.1667, 0.2901], ["H", 0.8333, 0.5, 0.2901], ["H", 0.0, 0.8333, 0.2901], ["H", 0.0, 0.3333, 0.2901], ["Si", 0.9989, 0.4961, 0.0005], ["Si", 0.1698, 0.838, 0.9988], ["Si", 0.9956, 0.9968, 0.9993], ["Si", 0.1622, 0.3245, 0.9989], ["Si", 0.3297, 0.666, 0.9984], ["Si", 0.3337, 0.1675, 0.999], ["Si", 0.5044, 0.5018, 0.9968], ["Si", 0.6613, 0.8371, 0.9983], ["Si", 0.5019, 0.0053, 0.9993], ["Si", 0.6762, 0.3367, 0.0], ["Si", 0.8382, 0.6657, 0.9987], ["Si", 0.8327, 0.1656, 0.0106], ["C", 0.1652, 0.667, 0.0109], ["C", 0.335, 0.0024, 0.0113], ["C", 0.1648, 0.1628, 0.0113], ["C", 0.3325, 0.4975, 0.0094], ["C", 0.4963, 0.8338, 0.0109], ["C", 0.504, 0.335, 0.0101], ["C", 0.6689, 0.6701, 0.0095], ["C", 0.8308, 0.9973, 0.0123], ["C", 0.6666, 0.1674, 0.0132], ["C", 0.8364, 0.5016, 0.0123], ["C", 0.0012, 0.8341, 0.011], ["C", 0.0018, 0.3323, 0.0129], ["Si", 0.1664, 0.6675, 0.0461], ["Si", 0.333, 0.9997, 0.0462], ["Si", 0.167, 0.1657, 0.0463], ["Si", 0.3338, 0.4993, 0.0455], ["Si", 0.4983, 0.8325, 0.046], ["Si", 0.5008, 0.3344, 0.0457], ["Si", 0.6664, 0.6668, 0.0454], ["Si", 0.8327, 0.9977, 0.0477], ["Si", 0.6649, 0.1666, 0.048], ["Si", 0.8338, 0.5012, 0.0467], ["Si", 0.0009, 0.8335, 0.0461], ["Si", 0.0019, 0.3347, 0.048], ["C", 0.1667, 0.5, 0.0583], ["C", 0.3333, 0.8333, 0.0583], ["C", 0.1667, 1.0, 0.0583], ["C", 0.3333, 0.3333, 0.0583], ["C", 0.5, 0.6667, 0.0583], ["C", 0.5, 0.1667, 0.0583], ["C", 0.6667, 0.5, 0.0583], ["C", 0.8333, 0.8333, 0.0583], ["C", 0.6667, 1.0, 0.0583], ["C", 0.8333, 0.3333, 0.0583], ["C", 0.0, 0.6667, 0.0583], ["C", 0.0, 0.1667, 0.0583], ["Si", 0.1667, 0.5, 0.0935], ["Si", 0.3333, 0.8333, 0.0935], ["Si", 0.1667, 1.0, 0.0935], ["Si", 0.3333, 0.3333, 0.0935], ["Si", 0.5, 0.6667, 0.0935], ["Si", 0.5, 0.1667, 0.0935], ["Si", 0.6667, 0.5, 0.0935], ["Si", 0.8333, 0.8333, 0.0935], ["Si", 0.6667, 1.0, 0.0935], ["Si", 0.8333, 0.3333, 0.0935], ["Si", 0.0, 0.6667, 0.0935], ["Si", 0.0, 0.1667, 0.0935], ["C", 0.1667, 0.6667, 0.1052], ["C", 0.3333, 0.0, 0.1052], ["C", 0.1667, 0.1667, 0.1052], ["C", 0.3333, 0.5, 0.1052], ["C", 0.5, 0.8333, 0.1052], ["C", 0.5, 0.3333, 0.1052], ["C", 0.6667, 0.6667, 0.1052], ["C", 0.8333, 0.0, 0.1052], ["C", 0.6667, 0.1667, 0.1052], ["C", 0.8333, 0.5, 0.1052], ["C", 0.0, 0.8333, 0.1052], ["C", 0.0, 0.3333, 0.1052], ["Si", 0.1667, 0.6667, 0.1402], ["Si", 0.3333, 0.0, 0.1402], ["Si", 0.1667, 0.1667, 0.1402], ["Si", 0.3333, 0.5, 0.1402], ["Si", 0.5, 0.8333, 0.1402], ["Si", 0.5, 0.3333, 0.1402], ["Si", 0.6667, 0.6667, 0.1402], ["Si", 0.8333, 0.0, 0.1402], ["Si", 0.6667, 0.1667, 0.1402], ["Si", 0.8333, 0.5, 0.1402], ["Si", 0.0, 0.8333, 0.1402], ["Si", 0.0, 0.3333, 0.1402], ["C", 1.0, 0.5, 0.1518], ["C", 0.1667, 0.8333, 0.1518], ["C", 0.0, 0.0, 0.1518], ["C", 0.1667, 0.3333, 0.1518], ["C", 0.3333, 0.6667, 0.1518], ["C", 0.3333, 0.1667, 0.1518], ["C", 0.5, 0.5, 0.1518], ["C", 0.6667, 0.8333, 0.1518], ["C", 0.5, 1.0, 0.1518], ["C", 0.6667, 0.3333, 0.1518], ["C", 0.8333, 0.6667, 0.1518], ["C", 0.8333, 0.1667, 0.1518], ["Si", 1.0, 0.5, 0.1869], ["Si", 0.1667, 0.8333, 0.1869], ["Si", 0.0, 0.0, 0.1869], ["Si", 0.1667, 0.3333, 0.1869], ["Si", 0.3333, 0.6667, 0.1869], ["Si", 0.3333, 0.1667, 0.1869], ["Si", 0.5, 0.5, 0.1869], ["Si", 0.6667, 0.8333, 0.1869], ["Si", 0.5, 1.0, 0.1869], ["Si", 0.6667, 0.3333, 0.1869], ["Si", 0.8333, 0.6667, 0.1869], ["Si", 0.8333, 0.1667, 0.1869], ["C", 0.1667, 0.6667, 0.1986], ["C", 0.3333, 0.0, 0.1986], ["C", 0.1667, 0.1667, 0.1986], ["C", 0.3333, 0.5, 0.1986], ["C", 0.5, 0.8333, 0.1986], ["C", 0.5, 0.3333, 0.1986], ["C", 0.6667, 0.6667, 0.1986], ["C", 0.8333, 0.0, 0.1986], ["C", 0.6667, 0.1667, 0.1986], ["C", 0.8333, 0.5, 0.1986], ["C", 0.0, 0.8333, 0.1986], ["C", 0.0, 0.3333, 0.1986], ["H", 0.1667, 0.6667, 0.2185], ["H", 0.3333, 0.0, 0.2185], ["H", 0.1667, 0.1667, 0.2185], ["H", 0.3333, 0.5, 0.2185], ["H", 0.5, 0.8333, 0.2185], ["H", 0.5, 0.3333, 0.2185], ["H", 0.6667, 0.6667, 0.2185], ["H", 0.8333, 0.0, 0.2185], ["H", 0.6667, 0.1667, 0.2185], ["H", 0.8333, 0.5, 0.2185], ["H", 0.0, 0.8333, 0.2185], ["H", 0.0, 0.3333, 0.2185], ["Ba", 0.5392, 0.066, 0.6918], ["O", 0.9926, 0.4723, 0.54], ["O", 0.4107, 0.1277, 0.6525], ["O", 0.645, 0.56, 0.6637], ["O", 0.4914, 0.5045, 0.5396], ["Ba", 0.6679, 0.7869, 0.6913], ["Ba", 0.4662, 0.578, 0.6322], ["O", 0.7629, 0.1312, 0.6648], ["O", 0.8695, 0.153, 0.5384], ["O", 0.5807, 0.9022, 0.8464], ["Ba", 0.8504, 0.1865, 0.9553], ["Ba", 0.0897, 0.4759, 0.6241], ["O", 0.2856, 0.9669, 0.8465], ["O", 0.1567, 0.7815, 0.6553], ["O", 0.522, 0.1185, 0.9003], ["O", 0.854, 0.6816, 0.5398], ["O", 0.1211, 0.1832, 0.7142], ["Ba", 0.9394, 0.9353, 0.5618], ["O", 0.6972, 0.8396, 0.5385], ["O", 0.4139, 0.5934, 0.7171], ["O", 0.5999, 0.8335, 0.9037], ["O", 0.318, 0.6444, 0.5413], ["Ba", 0.1352, 0.0414, 0.9381], ["La", 0.2605, 0.3935, 0.5624], ["Ba", 0.4405, 0.8677, 0.9374], ["O", 0.6615, 0.3239, 0.5416], ["Ba", 0.6937, 0.311, 0.6395], ["O", 0.9766, 0.9892, 0.6514], ["O", 0.896, 0.8041, 0.7121], ["La", 0.8262, 0.2765, 0.5709], ["Ba", 0.7495, 0.2275, 0.7495], ["O", 0.7625, 0.7909, 0.5962], ["Ba", 0.75, 0.9799, 0.6293], ["O", 0.707, 0.3321, 0.9707], ["Ba", 0.1338, 0.756, 0.8764], ["O", 0.9644, 0.9871, 0.9695], ["O", 0.6369, 0.1053, 0.5986], ["O", 0.6207, 0.3111, 0.7135], ["La", 0.6941, 0.0601, 0.8834], ["La", 0.0438, 0.6481, 0.9439], ["Ba", 0.8495, 0.5309, 0.6997], ["O", 0.3138, 0.6953, 0.6034], ["O", 0.3206, 0.6673, 0.9682], ["Ba", 0.5332, 0.8301, 0.5714], ["O", 0.9979, 0.4686, 0.9708], ["Ba", 0.8145, 0.0863, 0.8143], ["O", 0.9474, 0.442, 0.6638], ["Ba", 0.9288, 0.7489, 0.632], ["O", 0.7019, 0.991, 0.729], ["O", 0.1681, 0.8722, 0.5398], ["O", 0.3913, 0.3832, 0.5926], ["O", 0.985, 0.3886, 0.7186], ["Ba", 0.5362, 0.2864, 0.9414], ["Ba", 0.2112, 0.167, 0.6286], ["Ba", 0.0869, 0.4979, 0.8098], ["O", 0.1742, 0.5968, 0.9102], ["La", 0.9871, 0.2594, 0.682], ["O", 0.0078, 0.7914, 0.915], ["O", 0.3286, 0.171, 0.9688], ["Ba", 0.3998, 0.1033, 0.5704], ["Ba", 0.6728, 0.5329, 0.5733], ["O", 0.2898, 0.1936, 0.5384], ["O", 0.1764, 0.8479, 0.9682], ["O", 0.8867, 0.2265, 0.8547], ["O", 0.9763, 0.2753, 0.7812], ["Ba", 0.2952, 0.4707, 0.94], ["O", 0.5007, 0.9957, 0.5404], ["Ba", 0.4452, 0.6573, 0.8711], ["Ba", 0.7458, 0.7546, 0.9389], ["O", 0.2218, 0.3864, 0.6572], ["Ba", 0.9274, 0.9886, 0.7414], ["O", 0.3143, 0.8614, 0.7134], ["La", 0.3483, 0.8976, 0.6307], ["O", 0.2955, 0.7033, 0.7917], ["O", 0.5934, 0.0482, 0.7918], ["Ba", 0.1759, 0.3924, 0.7437], ["Ba", 0.4392, 0.8091, 0.7476], ["O", 0.1847, 0.5705, 0.8536], ["O", 0.513, 0.5048, 0.9662], ["Ba", 0.431, 0.3772, 0.6944], ["Ba", 0.393, 0.1905, 0.8698], ["O", 0.5248, 0.0398, 0.9699], ["O", 0.186, 0.9307, 0.6021], ["La", 0.4136, 0.9005, 0.8177], ["O", 0.6612, 0.8644, 0.9686], ["O", 0.4854, 0.8037, 0.655], ["O", 0.8545, 0.658, 0.9687], ["Ba", 0.138, 0.9542, 0.6901], ["Ba", 0.2435, 0.6446, 0.6856], ["O", 0.2902, 0.3533, 0.8888], ["O", 0.8982, 0.2, 0.91], ["O", 0.864, 0.4702, 0.5986], ["O", 0.0486, 0.2908, 0.5869], ["La", 0.0772, 0.3675, 0.8827], ["Ba", 0.1144, 0.6829, 0.5708], ["O", 0.1302, 0.2981, 0.9693]]}, "definitions": "The barrier for holes is the channel's valence edge less the insulator's, and that for electrons is the insulator's conduction edge less the channel's. By our own rule, the glass's valence edge passes over one filled level for every 20 anions, which in oxides usually puts it 0.2 to 0.7 eV under the highest, and with nitrogen can put it further. Its conduction edge passes over up to as many empty levels that are spread over fewer than ten atoms.", "run_times": ["r²SCAN and HSE06 on the channel's crystal (8 atoms): 8 s on 16 vCPUs (Intel Xeon).", "melt, quench and vibrations of the glass with PET-MAD, 6 runs (84 atoms): 1,101 to 1,841 s each on 4 vCPUs (AMD EPYC).", "r²SCAN relaxation of the glass in the DFT code, 6 runs (84 atoms): 346 to 811 s each on 16 vCPUs (AMD EPYC, Intel Xeon).", "levels of the glass in the DFT code, once with HSE06 and twice with dielectric-dependent PBE0, 6 runs (84 atoms): 245 to 793 s each on 16 vCPUs (AMD EPYC, Intel Xeon).", "melt and quench of the insulator on the channel with PET-MAD, 10 runs (264 atoms): 775 to 1,111 s each on 16 vCPUs (AMD EPYC).", "r²SCAN relaxation of the stack in the DFT code, 10 runs (360 atoms): 279 to 1,041 s each on 16 vCPUs (Intel Xeon)."]}